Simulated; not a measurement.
{"material": "NiSb on GaSb(110)", "family": "semiconductors under one contact", "design": {"semiconductor": "GaSb", "face": "(110)", "contact": "NiSb"}, "name": "NiSb on GaSb(110)", "semiconductor": "GaSb", "semiconductor_face": "(110)", "contact": "NiSb", "contact_structure": "NiAs type", "contact_space_group": "P6_3/mmc", "spin": "none, so any magnetic order is left out", "terminating_element": null, "segregated_element": null, "method": "Periodic cells of alternating semiconductor and contact, each with two interfaces and its own orientation of the contact, which takes the strain. The learned potential PET-MAD chose each cell's endings and arrangement. Our DFT code then relaxed all but the semiconductor's middle in r²SCAN (PAW, 480 eV). A barrier joins r²SCAN's Fermi level to the bulk's HSE06 band edges through the electrostatic potential in that middle, with spin–orbit coupling in the valence edge. It and the interface energy are means of the cell's two interfaces. The interface energy is against the bulk semiconductor and the strained contact, whose strain energy is the learned potential's, at the chemical potentials given, which are in the middle of any range that is left free, and against the pure element for any added atoms. That with no reservoir has each cell at the potentials that favour it least, of those that the two crystals allow. A relaxation has settled once its forces are under 0.12 eV/Å and the next step promises under 0.03 eV, or once they are under 0.35 eV/Å and two steps have gained under 0.03 eV.", "check_against_measurements": {"summary": "The calculated electron barriers were compared with 84 published values, for cleanly laid metals and a few silicides on 16 semiconductors, and their difference between two semiconductors under one contact was 0.42 eV off (root mean square), or 0.38 eV without two partly finished cases. Diamond, SiC, GaN and ZnO were then set aside, as their barriers had been 0.6 to 1.2 eV off in separate checks of changing the contact, and on the other eleven it was 0.30 eV off, against 0.58 eV for predicting none, with barriers that were 0.16 eV too low on average, and nearly 0.4 eV on ZnS, ZnTe and CdTe. The difference between two contacts on one III–V crystal was worse than predicting none, and so was that between two nitrides or other such compounds on Si or Ge. On Ge, counting a later comparison, six of the seven contacts that were calculated under 0.35 eV measure 0.49 to 0.60. The ordered alloys, InAs, GaSb, AlSb, AlP, BP, BAs, BeTe, CdSe, the polar faces of CdS, compound contacts on any of these but Si and Ge, hole barriers, interface energies and the effect of changing the face are unchecked.", "properties": {"electron barrier": {"bar": "missed, with an error in a change of 0.42 eV, against a bar of 0.40 and 1.50 for predicting no change, once two partly finished cases are counted", "least_change_taken_as_resolved": "0.45 eV"}}, "failed": {"a barrier's change between two contacts on one III–V crystal": "an error in a change of 0.22 eV, against a bar of 0.40 and 0.17 for predicting no change", "a barrier's change between two nitrides or other such compounds on Si or Ge": "an error in a change of 0.36 eV, against a bar of 0.40 and 0.26 for predicting no change"}}, "notes": ["every interface is clean and at 0 K; the search lets the outer 3 to 4 Å of each crystal mix, which for a reactive metal can take up most or all of the contact, as that may be only 11 Å thick", "the search is short and can miss the lowest arrangement, and the barriers have no image lowering or band bending", "the k-mesh is shifted to leave out the zone's centre, so states at a band's very edge aren't sampled; a negative barrier means that the Fermi level lies in the band, and its size is rough", "VASP supplied the band edges' small steps from the k-mesh to the true extrema, and the spin–orbit shift"], "electron_barrier_eV": 0.35, "hole_barrier_eV": 0.18, "hse06_band_gap_eV": 0.54, "interface_energy_J_per_m2": 0.67, "interface_energy_with_no_reservoir_J_per_m2": 0.88, "values_are": "means over the cells", "cells_without_a_result": 0, "barrier_standard_error_eV": 0.15, "barrier_standard_error_is": "from these cells' scatter", "chemical_potentials_against_the_elements_eV": {"Ga": -0.23, "Sb": -0.23, "Ni": -0.27}, "cells": [{"contact_face": "(10-10)", "contact_strains_percent": [3.7, -4.5], "area_angstrom2": 79.8, "formula": "Ga42Ni41Sb71", "electron_barrier_eV": 0.5, "hole_barrier_eV": 0.04, "interface_energy_J_per_m2": 0.64, "k_mesh": [4, 4, 1], "largest_force_eV_per_angstrom": 0.039, "relaxation_settled": true, "thickest_mixed_layer_angstrom": 0.6, "contact_atoms": 73, "contact_atoms_over_3.6_angstrom_from_the_semiconductors": 44, "structure_from_the_learned_potential": {"lattice_angstrom": [[4.336, 6.132, 0.0], [-8.672, 6.132, 0.0], [-0.334, 4.103, 43.29]], "species": ["Sb", "Sb", "Sb", "Sb", "Sb", "Sb", "Sb", "Sb", "Ni", "Ni", "Ni", "Ni", "Ni", "Ni", "Ni", "Ni", "Ga", "Ga", "Sb", "Sb", "Ga", "Ga", "Ga", "Sb", "Sb", "Ga", "Ga", "Sb", "Sb", "Ga", "Sb", "Ga", "Ga", "Sb", "Ga", "Sb", "Ga", "Sb", "Sb", "Ga", "Ga", "Sb", "Sb", "Sb", "Sb", "Ga", "Ga", "Ga", "Sb", "Sb", "Sb", "Ga", "Ga", "Ga", "Sb", "Sb", "Sb", "Ga", "Ga", "Ga", "Sb", "Sb", "Sb", "Ga", "Ga", "Ga", "Sb", "Sb", "Sb", "Ga", "Ga", "Ga", "Sb", "Sb", "Sb", "Ga", "Ga", "Ga", "Ga", "Sb", "Sb", "Sb", "Ga", "Ga", "Sb", "Ga", "Ga", "Ga", "Sb", "Sb", "Sb", "Ga", "Ga", "Sb", "Ni", "Sb", "Ga", "Ga", "Ni", "Ni", "Ni", "Ni", "Ni", "Ni", "Ni", "Ni", "Sb", "Sb", "Sb", "Sb", "Sb", "Sb", "Sb", "Sb", "Ni", "Ni", "Ni", "Ni", "Ni", "Ni", "Ni", "Ni", "Sb", "Sb", "Sb", "Sb", "Sb", "Sb", "Sb", "Sb", "Ni", "Ni", "Ni", "Ni", "Ni", "Ni", "Ni", "Ni", "Sb", "Sb", "Sb", "Sb", "Sb", "Sb", "Sb", "Sb", "Ni", "Ni", "Ni", "Ni", "Ni", "Ni", "Ni", "Ni"], "cartesian_positions_angstrom": [[-3.161, 9.898, -18.344], [-5.321, 6.817, -18.306], [1.211, 6.802, -18.168], [-0.969, 3.746, -18.153], [2.286, 3.75, -17.184], [-4.178, 3.713, -17.172], [-2.047, 6.779, -17.121], [0.026, 0.77, -17.08], [-2.073, 9.106, -16.167], [-4.147, 10.652, -16.138], [-4.244, 6.042, -16.098], [-6.385, 7.546, -16.079], [0.098, 7.56, -15.927], [-2.07, 4.497, -15.858], [2.229, 6.062, -15.841], [0.117, 3.044, -15.835], [-4.207, 8.343, -15.371], [-2.085, 2.238, -14.875], [-6.386, 5.26, -14.858], [0.036, 5.321, -14.588], [-0.853, 8.817, -14.093], [1.708, 2.62, -14.085], [-3.565, 4.816, -14.033], [3.374, 4.785, -13.939], [-2.161, 1.7, -12.058], [-4.208, 6.079, -11.997], [0.036, 6.228, -11.968], [-2.13, 7.792, -11.947], [-6.536, 7.459, -11.838], [4.182, 6.139, -11.771], [0.027, 4.608, -9.838], [-2.167, 3.109, -9.811], [-6.538, 9.124, -9.762], [-4.296, 4.67, -9.741], [-2.11, 9.256, -9.75], [-4.378, 10.656, -9.704], [0.021, 6.121, -7.626], [-2.163, 1.558, -7.626], [-2.142, 7.68, -7.597], [4.31, 6.12, -7.584], [-4.323, 6.167, -7.565], [-6.526, 7.646, -7.564], [-4.336, 4.599, -5.42], [-4.336, 10.731, -5.42], [0.0, 4.599, -5.42], [-2.168, 9.198, -5.42], [-6.504, 9.198, -5.42], [-2.168, 3.066, -5.42], [-2.168, 7.665, -3.252], [-6.504, 7.665, -3.252], [-2.168, 1.533, -3.252], [-4.336, 6.132, -3.252], [-4.336, 12.264, -3.252], [0.0, 6.132, -3.252], [-4.336, 4.599, -1.084], [-4.336, 10.731, -1.084], [0.0, 4.599, -1.084], [-2.168, 9.198, -1.084], [-6.504, 9.198, -1.084], [-2.168, 3.066, -1.084], [-2.168, 7.665, 1.084], [-6.504, 7.665, 1.084], [-2.168, 1.533, 1.084], [-4.336, 6.132, 1.084], [4.336, 6.132, 1.084], [0.0, 6.132, 1.084], [-4.336, 4.599, 3.252], [-4.336, 10.731, 3.252], [0.0, 4.599, 3.252], [-2.168, 9.198, 3.252], [-6.504, 9.198, 3.252], [-2.168, 3.066, 3.252], [-2.168, 7.665, 5.42], [-6.504, 7.665, 5.42], [-2.168, 1.533, 5.42], [-4.336, 6.132, 5.42], [4.336, 6.132, 5.42], [0.0, 6.132, 5.42], [-2.151, 9.27, 7.524], [0.006, 4.483, 7.534], [-4.344, 4.652, 7.579], [-4.335, 10.751, 7.604], [-2.218, 3.037, 7.641], [-6.476, 9.13, 7.693], [-2.106, 7.59, 9.544], [0.013, 5.979, 9.674], [-4.388, 6.28, 9.693], [0.012, 0.051, 9.753], [2.108, 7.636, 9.84], [-6.564, 7.849, 10.098], [-3.813, 4.438, 11.536], [3.355, 4.875, 11.605], [-1.097, 8.386, 11.806], [-0.089, 4.761, 12.158], [2.056, 3.061, 12.267], [-2.434, 10.922, 12.51], [-2.352, 1.703, 12.651], [-4.615, 7.87, 12.918], [-2.28, 4.039, 13.5], [1.96, 5.489, 13.534], [-0.174, 7.041, 13.558], [-0.194, 2.526, 13.574], [-4.577, 5.58, 13.699], [-6.745, 7.05, 13.73], [-4.576, 10.129, 13.754], [-2.443, 8.646, 13.756], [-0.288, 0.244, 14.728], [-2.377, 6.325, 14.751], [-4.488, 3.214, 14.789], [1.935, 3.217, 14.854], [-1.323, 3.275, 15.803], [0.861, 6.311, 15.819], [-5.626, 6.299, 15.918], [-3.478, 9.389, 15.95], [-3.458, 7.075, 17.076], [0.837, 4.026, 17.029], [-5.633, 4.007, 17.067], [-1.315, 0.963, 17.009], [-1.315, 5.56, 17.019], [-5.64, 8.598, 17.091], [-3.457, 2.478, 17.039], [-7.829, 5.574, 17.038], [-1.288, 7.843, 18.217], [3.016, 4.795, 18.212], [-3.465, 4.774, 18.217], [0.84, 1.727, 18.219], [-4.554, 7.847, 19.313], [-0.23, 4.79, 19.275], [-6.731, 4.79, 19.291], [-2.387, 1.719, 19.282], [-4.56, 5.546, 20.465], [-0.226, 2.493, 20.463], [-2.386, 8.62, 20.465], [1.937, 5.553, 20.455], [-2.393, 4.019, 20.462], [-6.727, 7.084, 20.468], [-0.224, 7.088, 20.46], [-4.557, 10.151, 20.463], [-2.385, 6.314, 21.642], [1.941, 3.258, 21.626], [-4.562, 3.254, 21.651], [-0.222, 0.183, 21.612], [-5.624, 6.304, 22.713], [-1.324, 3.272, 22.707], [-3.456, 9.373, 22.711], [0.836, 6.334, 22.702], [-5.641, 4.015, 23.921], [-1.321, 0.952, 23.812], [-3.452, 7.071, 23.887], [0.834, 4.052, 23.868], [-3.486, 2.493, 23.899], [-7.801, 5.54, 23.857], [-1.309, 5.56, 23.914], [-5.63, 8.612, 23.856]]}, "structure_relaxed_in_r2scan": {"lattice_angstrom": [[4.336, 6.132, 0.0], [-8.672, 6.132, 0.0], [-0.33, 4.109, 43.36]], "species": ["Sb", "Sb", "Sb", "Sb", "Sb", "Sb", "Sb", "Sb", "Ni", "Ni", "Ni", "Ni", "Ni", "Ni", "Ni", "Ni", "Ga", "Ga", "Sb", "Sb", "Ga", "Ga", "Ga", "Sb", "Sb", "Ga", "Ga", "Sb", "Sb", "Ga", "Sb", "Ga", "Ga", "Sb", "Ga", "Sb", "Ga", "Sb", "Sb", "Ga", "Ga", "Sb", "Sb", "Sb", "Sb", "Ga", "Ga", "Ga", "Sb", "Sb", "Sb", "Ga", "Ga", "Ga", "Sb", "Sb", "Sb", "Ga", "Ga", "Ga", "Sb", "Sb", "Sb", "Ga", "Ga", "Ga", "Sb", "Sb", "Sb", "Ga", "Ga", "Ga", "Sb", "Sb", "Sb", "Ga", "Ga", "Ga", "Ga", "Sb", "Sb", "Sb", "Ga", "Ga", "Sb", "Ga", "Ga", "Ga", "Sb", "Sb", "Sb", "Ga", "Ga", "Sb", "Ni", "Sb", "Ga", "Ga", "Ni", "Ni", "Ni", "Ni", "Ni", "Ni", "Ni", "Ni", "Sb", "Sb", "Sb", "Sb", "Sb", "Sb", "Sb", "Sb", "Ni", "Ni", "Ni", "Ni", "Ni", "Ni", "Ni", "Ni", "Sb", "Sb", "Sb", "Sb", "Sb", "Sb", "Sb", "Sb", "Ni", "Ni", "Ni", "Ni", "Ni", "Ni", "Ni", "Ni", "Sb", "Sb", "Sb", "Sb", "Sb", "Sb", "Sb", "Sb", "Ni", "Ni", "Ni", "Ni", "Ni", "Ni", "Ni", "Ni"], "cartesian_positions_angstrom": [[-3.173, 9.895, -18.343], [-5.333, 6.814, -18.292], [1.208, 6.802, -18.171], [-0.971, 3.743, -18.139], [2.278, 3.761, -17.201], [-4.182, 3.701, -17.2], [-2.061, 6.772, -17.123], [0.042, 0.775, -17.097], [-2.074, 9.111, -16.187], [-4.161, 10.651, -16.133], [-4.259, 6.009, -16.114], [-6.386, 7.549, -16.075], [0.108, 7.566, -15.922], [-2.073, 4.466, -15.874], [2.221, 6.081, -15.864], [0.136, 3.066, -15.824], [-4.197, 8.325, -15.372], [-2.081, 2.236, -14.81], [-6.412, 5.246, -14.822], [0.034, 5.335, -14.573], [-0.92, 8.775, -14.1], [1.747, 2.634, -14.069], [-3.564, 4.786, -14.046], [3.338, 4.841, -13.93], [-2.174, 1.71, -12.026], [-4.211, 6.069, -12.006], [0.059, 6.194, -11.931], [-2.109, 7.764, -11.933], [-6.534, 7.464, -11.827], [4.18, 6.151, -11.745], [0.036, 4.59, -9.806], [-2.176, 3.121, -9.774], [-6.527, 9.116, -9.739], [-4.3, 4.686, -9.735], [-2.104, 9.254, -9.744], [-4.37, 10.649, -9.702], [0.018, 6.122, -7.613], [-2.162, 1.551, -7.618], [-2.141, 7.683, -7.596], [4.313, 6.112, -7.582], [-4.321, 6.17, -7.556], [-6.524, 7.639, -7.558], [-4.336, 4.599, -5.42], [-4.336, 10.731, -5.42], [0.0, 4.599, -5.42], [-2.168, 9.198, -5.42], [-6.504, 9.198, -5.42], [-2.168, 3.066, -5.42], [-2.168, 7.665, -3.252], [-6.504, 7.665, -3.252], [-2.168, 1.533, -3.252], [-4.336, 6.132, -3.252], [-4.336, 12.264, -3.252], [0.0, 6.132, -3.252], [-4.336, 4.599, -1.084], [-4.336, 10.731, -1.084], [0.0, 4.599, -1.084], [-2.168, 9.198, -1.084], [-6.504, 9.198, -1.084], [-2.168, 3.066, -1.084], [-2.168, 7.665, 1.084], [-6.504, 7.665, 1.084], [-2.168, 1.533, 1.084], [-4.336, 6.132, 1.084], [4.336, 6.132, 1.084], [0.0, 6.132, 1.084], [-4.336, 4.599, 3.252], [-4.336, 10.731, 3.252], [0.0, 4.599, 3.252], [-2.168, 9.198, 3.252], [-6.504, 9.198, 3.252], [-2.168, 3.066, 3.252], [-2.168, 7.665, 5.42], [-6.504, 7.665, 5.42], [-2.168, 1.533, 5.42], [-4.336, 6.132, 5.42], [4.336, 6.132, 5.42], [0.0, 6.132, 5.42], [-2.153, 9.274, 7.514], [0.014, 4.463, 7.509], [-4.35, 4.667, 7.575], [-4.34, 10.748, 7.594], [-2.232, 3.052, 7.61], [-6.464, 9.116, 7.678], [-2.103, 7.577, 9.521], [0.006, 5.953, 9.64], [-4.409, 6.292, 9.68], [-0.023, 0.052, 9.738], [2.084, 7.643, 9.801], [-6.585, 7.845, 10.083], [-3.798, 4.442, 11.512], [3.369, 4.853, 11.588], [-1.099, 8.383, 11.782], [-0.076, 4.769, 12.151], [2.053, 3.058, 12.256], [-2.408, 10.931, 12.485], [-2.359, 1.713, 12.591], [-4.597, 7.87, 12.891], [-2.281, 4.04, 13.497], [1.977, 5.512, 13.53], [-0.166, 7.037, 13.544], [-0.218, 2.529, 13.585], [-4.568, 5.578, 13.7], [-6.733, 7.064, 13.729], [-4.565, 10.133, 13.755], [-2.428, 8.666, 13.748], [-0.272, 0.25, 14.717], [-2.358, 6.327, 14.748], [-4.482, 3.226, 14.794], [1.925, 3.234, 14.823], [-1.331, 3.282, 15.784], [0.866, 6.31, 15.795], [-5.622, 6.297, 15.89], [-3.47, 9.384, 15.926], [-3.458, 7.074, 17.08], [0.837, 4.019, 17.018], [-5.631, 4.006, 17.08], [-1.313, 0.973, 17.018], [-1.318, 5.567, 17.041], [-5.64, 8.599, 17.067], [-3.458, 2.477, 17.061], [-7.823, 5.576, 17.03], [-1.286, 7.849, 18.232], [3.019, 4.792, 18.212], [-3.47, 4.776, 18.234], [0.848, 1.73, 18.23], [-4.562, 7.851, 19.306], [-0.226, 4.783, 19.271], [-6.738, 4.797, 19.294], [-2.383, 1.72, 19.284], [-4.564, 5.549, 20.487], [-0.219, 2.492, 20.479], [-2.387, 8.622, 20.481], [1.938, 5.545, 20.46], [-2.388, 4.016, 20.485], [-6.732, 7.086, 20.488], [-0.219, 7.088, 20.478], [-4.559, 10.15, 20.476], [-2.384, 6.315, 21.683], [1.947, 3.256, 21.66], [-4.57, 3.26, 21.689], [-0.229, 0.181, 21.654], [-5.632, 6.307, 22.74], [-1.321, 3.277, 22.74], [-3.459, 9.378, 22.73], [0.844, 6.329, 22.718], [-5.643, 4.02, 23.974], [-1.328, 0.953, 23.862], [-3.456, 7.076, 23.916], [0.838, 4.048, 23.892], [-3.485, 2.493, 23.93], [-7.813, 5.542, 23.897], [-1.305, 5.576, 23.96], [-5.636, 8.62, 23.895]]}}, {"contact_face": "(0001)", "contact_strains_percent": [6.1, -6.4], "area_angstrom2": 106.4, "formula": "Ga48Ni40Sb96", "electron_barrier_eV": 0.21, "hole_barrier_eV": 0.33, "interface_energy_J_per_m2": 0.7, "k_mesh": [4, 2, 1], "largest_force_eV_per_angstrom": 0.049, "relaxation_settled": true, "thickest_mixed_layer_angstrom": 0.0, "contact_atoms": 88, "contact_atoms_over_3.6_angstrom_from_the_semiconductors": 72, "structure_from_the_learned_potential": {"lattice_angstrom": [[4.336, 6.132, 0.0], [-13.008, 6.132, 0.0], [-7.029, 0.878, 41.841]], "species": ["Sb", "Sb", "Sb", "Sb", "Sb", "Sb", "Sb", "Sb", "Ni", "Ni", "Ni", "Ni", "Ni", "Ni", "Ni", "Ni", "Sb", "Sb", "Sb", "Sb", "Sb", "Sb", "Sb", "Sb", "Ga", "Ga", "Ga", "Ga", "Sb", "Sb", "Sb", "Sb", "Sb", "Sb", "Sb", "Ga", "Ga", "Ga", "Sb", "Ga", "Ga", "Sb", "Ga", "Sb", "Ga", "Ga", "Sb", "Sb", "Sb", "Sb", "Sb", "Sb", "Ga", "Ga", "Ga", "Ga", "Sb", "Sb", "Sb", "Sb", "Ga", "Ga", "Ga", "Ga", "Sb", "Sb", "Sb", "Sb", "Ga", "Ga", "Ga", "Ga", "Sb", "Sb", "Sb", "Sb", "Ga", "Ga", "Ga", "Ga", "Sb", "Sb", "Sb", "Sb", "Ga", "Ga", "Ga", "Ga", "Sb", "Sb", "Sb", "Sb", "Ga", "Ga", "Ga", "Ga", "Sb", "Sb", "Ga", "Sb", "Sb", "Ga", "Ga", "Ga", "Ga", "Ga", "Sb", "Ga", "Ga", "Sb", "Sb", "Sb", "Sb", "Sb", "Sb", "Sb", "Ga", "Ga", "Ga", "Ga", "Sb", "Sb", "Sb", "Sb", "Sb", "Sb", "Sb", "Sb", "Ni", "Ni", "Ni", "Ni", "Ni", "Ni", "Ni", "Ni", "Sb", "Sb", "Sb", "Sb", "Sb", "Sb", "Sb", "Sb", "Ni", "Ni", "Ni", "Ni", "Ni", "Ni", "Ni", "Ni", "Sb", "Sb", "Sb", "Sb", "Sb", "Sb", "Sb", "Sb", "Ni", "Ni", "Ni", "Ni", "Ni", "Ni", "Ni", "Ni", "Sb", "Sb", "Sb", "Sb", "Sb", "Sb", "Sb", "Sb", "Ni", "Ni", "Ni", "Ni", "Ni", "Ni", "Ni", "Ni"], "cartesian_positions_angstrom": [[-1.479, 4.966, -17.092], [2.321, 4.237, -17.081], [-3.052, 8.857, -17.082], [-9.046, 6.554, -17.067], [-3.663, 1.886, -17.087], [0.143, 1.148, -17.061], [-6.842, 9.644, -17.048], [-5.239, 5.764, -17.051], [-1.404, 7.238, -15.793], [-3.562, 4.128, -15.793], [2.404, 6.49, -15.763], [-5.077, 8.128, -15.764], [-7.331, 5.031, -15.766], [-8.922, 8.921, -15.739], [-11.088, 5.787, -15.733], [0.244, 3.443, -15.734], [-7.17, 7.42, -14.663], [-10.984, 8.107, -14.625], [-3.506, 6.392, -14.619], [-1.848, 2.638, -14.601], [0.315, 5.714, -14.572], [-5.683, 3.388, -14.56], [-8.83, 11.202, -14.507], [-4.992, 10.519, -14.395], [-8.79, 5.736, -11.987], [-8.725, 12.178, -11.964], [-4.203, 6.389, -11.957], [0.0, 6.364, -11.959], [-2.078, 8.021, -11.921], [-2.081, 1.635, -11.856], [-6.652, 7.394, -11.841], [-10.829, 7.476, -11.832], [0.042, 4.695, -9.854], [-4.256, 4.715, -9.824], [-8.702, 10.681, -9.789], [2.136, 3.065, -9.777], [-6.582, 9.096, -9.742], [-2.11, 3.181, -9.716], [-8.738, 4.461, -9.695], [-6.427, 3.177, -9.655], [-8.68, 12.24, -7.609], [-2.142, 1.559, -7.605], [0.039, 6.136, -7.604], [-10.868, 7.664, -7.603], [-8.723, 6.099, -7.596], [-4.307, 6.155, -7.59], [-2.123, 7.678, -7.574], [-6.538, 7.605, -7.564], [-8.672, 4.599, -5.42], [-4.336, 4.599, -5.42], [-8.672, 10.731, -5.42], [0.0, 4.599, -5.42], [-6.504, 9.198, -5.42], [-6.504, 3.066, -5.42], [-10.84, 9.198, -5.42], [-2.168, 3.066, -5.42], [-6.504, 7.665, -3.252], [-2.168, 7.665, -3.252], [-10.84, 7.665, -3.252], [-2.168, 1.533, -3.252], [-8.672, 6.132, -3.252], [-4.336, 6.132, -3.252], [0.0, 0.0, -3.252], [0.0, 6.132, -3.252], [-8.672, 4.599, -1.084], [-4.336, 4.599, -1.084], [-8.672, 10.731, -1.084], [0.0, 4.599, -1.084], [-6.504, 9.198, -1.084], [-6.504, 3.066, -1.084], [-10.84, 9.198, -1.084], [-2.168, 3.066, -1.084], [-6.504, 7.665, 1.084], [-2.168, 7.665, 1.084], [-10.84, 7.665, 1.084], [-2.168, 1.533, 1.084], [-8.672, 6.132, 1.084], [-4.336, 6.132, 1.084], [-13.008, 6.132, 1.084], [0.0, 6.132, 1.084], [-8.672, 4.599, 3.252], [-4.336, 4.599, 3.252], [-8.672, 10.731, 3.252], [0.0, 4.599, 3.252], [-6.504, 9.198, 3.252], [-6.504, 3.066, 3.252], [2.168, 3.066, 3.252], [-2.168, 3.066, 3.252], [-6.504, 7.665, 5.42], [-2.168, 7.665, 5.42], [-10.84, 7.665, 5.42], [-2.168, 1.533, 5.42], [-8.672, 6.132, 5.42], [-4.336, 6.132, 5.42], [-13.008, 6.132, 5.42], [0.0, 6.132, 5.42], [-8.633, 10.74, 7.567], [-0.038, 4.545, 7.573], [-10.818, 9.223, 7.586], [-8.651, 4.617, 7.598], [-4.365, 4.588, 7.6], [-6.47, 9.198, 7.6], [-2.218, 3.028, 7.606], [-2.179, 9.167, 7.612], [-12.939, 6.233, 9.648], [-8.63, 6.24, 9.703], [-2.235, 1.399, 9.724], [-0.085, 6.028, 9.761], [-4.372, 6.108, 9.779], [-2.207, 7.607, 9.793], [-10.778, 7.771, 9.81], [-6.465, 7.734, 9.833], [-8.593, 4.699, 11.843], [-4.328, 4.416, 11.865], [-0.129, 4.346, 11.877], [-8.572, 11.038, 11.884], [-6.492, 9.424, 11.901], [2.306, 3.302, 11.935], [-2.226, 9.128, 11.949], [-2.273, 2.68, 12.022], [1.399, 7.499, 14.447], [-12.299, 6.541, 14.441], [-2.474, 8.212, 14.494], [-6.356, 8.871, 14.532], [-8.503, 5.792, 14.568], [-10.19, 9.544, 14.601], [-4.664, 5.133, 14.633], [-0.843, 4.455, 14.681], [-4.552, 7.445, 15.698], [-0.733, 6.763, 15.718], [2.991, 5.838, 15.72], [-10.591, 5.048, 15.734], [-8.399, 8.121, 15.743], [-6.753, 4.331, 15.764], [-2.944, 3.595, 15.79], [0.772, 2.813, 15.851], [-10.497, 7.369, 17.02], [-8.309, 10.45, 17.027], [-1.274, 2.0, 17.05], [-4.49, 9.698, 17.04], [-5.018, 2.832, 17.072], [-6.641, 6.64, 17.053], [-2.817, 5.908, 17.07], [0.932, 5.126, 17.09], [-10.572, 5.075, 18.336], [-8.419, 8.153, 18.33], [0.813, 2.804, 18.375], [-2.95, 3.59, 18.366], [-6.758, 4.34, 18.348], [3.001, 5.87, 18.352], [-0.773, 6.668, 18.355], [-4.585, 7.41, 18.332], [-6.334, 8.928, 19.614], [-8.495, 5.864, 19.614], [-12.279, 6.638, 19.63], [1.282, 7.429, 19.654], [-2.523, 8.184, 19.636], [-10.117, 9.707, 19.629], [-0.891, 4.363, 19.644], [-4.686, 5.12, 19.632], [-10.556, 5.088, 20.899], [-8.396, 8.154, 20.897], [0.832, 2.806, 20.924], [-2.957, 3.585, 20.929], [-6.758, 4.334, 20.909], [3.0, 5.872, 20.918], [-0.791, 6.649, 20.925], [-4.595, 7.402, 20.907], [-8.295, 10.449, 22.178], [-10.466, 7.382, 22.187], [-1.232, 2.046, 22.208], [-5.023, 2.813, 22.209], [-4.497, 9.686, 22.187], [0.932, 5.108, 22.203], [-2.86, 5.877, 22.202], [-6.669, 6.616, 22.18], [-10.578, 5.083, 23.461], [-8.405, 8.143, 23.456], [0.838, 2.809, 23.493], [-2.94, 3.598, 23.499], [-6.769, 4.328, 23.482], [3.002, 5.881, 23.477], [-0.792, 6.661, 23.488], [-4.605, 7.394, 23.472]]}, "structure_relaxed_in_r2scan": {"lattice_angstrom": [[4.336, 6.132, 0.0], [-13.008, 6.132, 0.0], [-6.99, 0.875, 41.859]], "species": ["Sb", "Sb", "Sb", "Sb", "Sb", "Sb", "Sb", "Sb", "Ni", "Ni", "Ni", "Ni", "Ni", "Ni", "Ni", "Ni", "Sb", "Sb", "Sb", "Sb", "Sb", "Sb", "Sb", "Sb", "Ga", "Ga", "Ga", "Ga", "Sb", "Sb", "Sb", "Sb", "Sb", "Sb", "Sb", "Ga", "Ga", "Ga", "Sb", "Ga", "Ga", "Sb", "Ga", "Sb", "Ga", "Ga", "Sb", "Sb", "Sb", "Sb", "Sb", "Sb", "Ga", "Ga", "Ga", "Ga", "Sb", "Sb", "Sb", "Sb", "Ga", "Ga", "Ga", "Ga", "Sb", "Sb", "Sb", "Sb", "Ga", "Ga", "Ga", "Ga", "Sb", "Sb", "Sb", "Sb", "Ga", "Ga", "Ga", "Ga", "Sb", "Sb", "Sb", "Sb", "Ga", "Ga", "Ga", "Ga", "Sb", "Sb", "Sb", "Sb", "Ga", "Ga", "Ga", "Ga", "Sb", "Sb", "Ga", "Sb", "Sb", "Ga", "Ga", "Ga", "Ga", "Ga", "Sb", "Ga", "Ga", "Sb", "Sb", "Sb", "Sb", "Sb", "Sb", "Sb", "Ga", "Ga", "Ga", "Ga", "Sb", "Sb", "Sb", "Sb", "Sb", "Sb", "Sb", "Sb", "Ni", "Ni", "Ni", "Ni", "Ni", "Ni", "Ni", "Ni", "Sb", "Sb", "Sb", "Sb", "Sb", "Sb", "Sb", "Sb", "Ni", "Ni", "Ni", "Ni", "Ni", "Ni", "Ni", "Ni", "Sb", "Sb", "Sb", "Sb", "Sb", "Sb", "Sb", "Sb", "Ni", "Ni", "Ni", "Ni", "Ni", "Ni", "Ni", "Ni", "Sb", "Sb", "Sb", "Sb", "Sb", "Sb", "Sb", "Sb", "Ni", "Ni", "Ni", "Ni", "Ni", "Ni", "Ni", "Ni"], "cartesian_positions_angstrom": [[-1.466, 4.973, -17.095], [2.328, 4.252, -17.058], [-3.033, 8.877, -17.064], [-9.033, 6.566, -17.052], [-3.662, 1.899, -17.071], [0.151, 1.156, -17.036], [-6.827, 9.66, -17.024], [-5.226, 5.776, -17.054], [-1.398, 7.236, -15.796], [-3.543, 4.142, -15.837], [2.409, 6.502, -15.758], [-5.062, 8.136, -15.766], [-7.309, 5.035, -15.768], [-8.916, 8.933, -15.731], [-11.075, 5.798, -15.727], [0.254, 3.439, -15.725], [-7.16, 7.418, -14.66], [-10.974, 8.101, -14.608], [-3.505, 6.382, -14.613], [-1.852, 2.645, -14.578], [0.306, 5.712, -14.564], [-5.637, 3.398, -14.546], [-8.829, 11.204, -14.501], [-4.984, 10.516, -14.389], [-8.803, 5.712, -11.971], [-8.743, 12.163, -11.949], [-4.206, 6.38, -11.939], [-0.022, 6.359, -11.944], [-2.101, 8.004, -11.883], [-2.095, 1.62, -11.841], [-6.667, 7.367, -11.824], [-10.843, 7.452, -11.818], [0.038, 4.691, -9.844], [-4.276, 4.703, -9.809], [-8.702, 10.671, -9.771], [2.127, 3.062, -9.78], [-6.586, 9.086, -9.742], [-2.124, 3.183, -9.713], [-8.739, 4.444, -9.675], [-6.429, 3.156, -9.629], [-8.684, 12.243, -7.608], [-2.142, 1.563, -7.604], [0.041, 6.137, -7.602], [-10.868, 7.666, -7.604], [-8.729, 6.099, -7.599], [-4.306, 6.156, -7.593], [-2.12, 7.672, -7.555], [-6.538, 7.603, -7.564], [-8.672, 4.599, -5.42], [-4.336, 4.599, -5.42], [-8.672, 10.731, -5.42], [0.0, 4.599, -5.42], [-6.504, 9.198, -5.42], [-6.504, 3.066, -5.42], [-10.84, 9.198, -5.42], [-2.168, 3.066, -5.42], [-6.504, 7.665, -3.252], [-2.168, 7.665, -3.252], [-10.84, 7.665, -3.252], [-2.168, 1.533, -3.252], [-8.672, 6.132, -3.252], [-4.336, 6.132, -3.252], [0.0, 0.0, -3.252], [0.0, 6.132, -3.252], [-8.672, 4.599, -1.084], [-4.336, 4.599, -1.084], [-8.672, 10.731, -1.084], [0.0, 4.599, -1.084], [-6.504, 9.198, -1.084], [-6.504, 3.066, -1.084], [-10.84, 9.198, -1.084], [-2.168, 3.066, -1.084], [-6.504, 7.665, 1.084], [-2.168, 7.665, 1.084], [-10.84, 7.665, 1.084], [-2.168, 1.533, 1.084], [-8.672, 6.132, 1.084], [-4.336, 6.132, 1.084], [-13.008, 6.132, 1.084], [0.0, 6.132, 1.084], [-8.672, 4.599, 3.252], [-4.336, 4.599, 3.252], [-8.672, 10.731, 3.252], [0.0, 4.599, 3.252], [-6.504, 9.198, 3.252], [-6.504, 3.066, 3.252], [2.168, 3.066, 3.252], [-2.168, 3.066, 3.252], [-6.504, 7.665, 5.42], [-2.168, 7.665, 5.42], [-10.84, 7.665, 5.42], [-2.168, 1.533, 5.42], [-8.672, 6.132, 5.42], [-4.336, 6.132, 5.42], [-13.008, 6.132, 5.42], [0.0, 6.132, 5.42], [-8.632, 10.741, 7.559], [-0.038, 4.542, 7.572], [-10.817, 9.228, 7.586], [-8.653, 4.62, 7.595], [-4.366, 4.586, 7.596], [-6.472, 9.199, 7.599], [-2.223, 3.028, 7.604], [-2.186, 9.168, 7.612], [-12.943, 6.222, 9.637], [-8.644, 6.247, 9.692], [-2.244, 1.381, 9.698], [-0.096, 6.015, 9.762], [-4.379, 6.101, 9.773], [-2.21, 7.599, 9.778], [-10.798, 7.766, 9.789], [-6.468, 7.723, 9.816], [-8.611, 4.691, 11.815], [-4.345, 4.398, 11.844], [-0.154, 4.318, 11.876], [-8.591, 11.021, 11.86], [-6.51, 9.408, 11.889], [2.301, 3.296, 11.906], [-2.249, 9.115, 11.944], [-2.299, 2.65, 12.004], [1.386, 7.512, 14.439], [-12.313, 6.58, 14.433], [-2.485, 8.228, 14.496], [-6.373, 8.888, 14.534], [-8.527, 5.802, 14.534], [-10.211, 9.546, 14.594], [-4.668, 5.147, 14.607], [-0.839, 4.473, 14.682], [-4.57, 7.445, 15.686], [-0.746, 6.775, 15.731], [2.969, 5.843, 15.727], [-10.613, 5.053, 15.731], [-8.418, 8.114, 15.739], [-6.768, 4.342, 15.744], [-2.955, 3.608, 15.768], [0.759, 2.842, 15.879], [-10.533, 7.368, 16.999], [-8.331, 10.446, 17.002], [-1.282, 1.999, 17.044], [-4.511, 9.702, 17.011], [-5.026, 2.844, 17.05], [-6.663, 6.636, 17.031], [-2.832, 5.904, 17.064], [0.916, 5.128, 17.103], [-10.568, 5.081, 18.326], [-8.424, 8.144, 18.311], [0.821, 2.808, 18.387], [-2.938, 3.596, 18.359], [-6.75, 4.337, 18.33], [3.008, 5.88, 18.352], [-0.768, 6.681, 18.355], [-4.585, 7.404, 18.315], [-6.318, 8.926, 19.618], [-8.472, 5.86, 19.628], [-12.26, 6.642, 19.644], [1.301, 7.439, 19.677], [-2.505, 8.186, 19.646], [-10.1, 9.71, 19.642], [-0.873, 4.373, 19.67], [-4.67, 5.121, 19.648], [-10.54, 5.096, 20.897], [-8.384, 8.152, 20.892], [0.842, 2.802, 20.939], [-2.95, 3.595, 20.943], [-6.752, 4.338, 20.917], [3.013, 5.888, 20.927], [-0.79, 6.652, 20.94], [-4.581, 7.404, 20.913], [-8.292, 10.452, 22.168], [-10.459, 7.381, 22.193], [-1.231, 2.055, 22.22], [-5.016, 2.817, 22.214], [-4.49, 9.686, 22.18], [0.942, 5.117, 22.206], [-2.859, 5.884, 22.205], [-6.662, 6.621, 22.18], [-10.556, 5.08, 23.464], [-8.381, 8.149, 23.47], [0.852, 2.827, 23.521], [-2.915, 3.618, 23.538], [-6.738, 4.334, 23.513], [3.025, 5.889, 23.498], [-0.774, 6.673, 23.52], [-4.587, 7.407, 23.504]]}}], "notes_on_the_results": {"notes": ["the search could add or remove atoms at the chemical potentials given, as if from a reservoir, and the interface energy includes what that gained; had the two crystals been their only source, with pure elements left over, the same cells would give 0.88 J/m², or less if those elements reacted in turn", "the calculated gap is 0.2 to 0.4 eV narrower than the measured one"]}, "run_times": ["structure search with the learned potential PET-MAD, 2 runs (154 to 184 atoms): 639 to 985 s each on 16 vCPUs (AMD EPYC).", "r²SCAN relaxation in our DFT code (154 atoms): 250 s on 16 vCPUs (AMD EPYC).", "r²SCAN single point in our DFT code (154 atoms): 578 s on 60 vCPUs (AMD EPYC).", "r²SCAN relaxation in our DFT code (184 atoms): 520 s on 60 vCPUs (AMD EPYC).", "r²SCAN single point in our DFT code (184 atoms): 178 s on 60 vCPUs (AMD EPYC)."]}